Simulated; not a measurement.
{"formula": "FePTe", "space_group": "P2_1/c", "property": "electric field gradients and quadrupole couplings", "method": {"name": "r²SCAN", "program": "dft", "known_error": "In our tests on 74 crystals, 83 quadrupole couplings of various elements lay typically 10% from the measured ones, and within 25% four times in five, though small ones can be far off."}, "notes": ["The gradients are for atoms at rest. Vzz is the tensor's principal value of largest size.", "Spin–orbit coupling is left out, which can move the gradients at and beside Te. In our tests it moved some heavy elements' by next to nothing, and Bi's in Bi₂Se₃ by over half."], "caution": "Some of these results are doubtful; see the notes after them.", "structure": {"cell": {"a": 6.048, "b": 5.938, "c": 6.032, "beta": 113.32}, "sites": [["Fe", "4e", 0.2044, 0.0172, 0.2041], ["P", "4e", 0.139, 0.1459, 0.8376], ["Te", "4e", 0.3437, 0.6246, 0.1398]], "relaxed_in": "r²SCAN", "starting_structure": "a calculated one from the Alexandria database"}, "values": {"sites": {"Fe": {"Vzz_1e21_V_per_m2": 4.02, "asymmetry": 0.74, "Vzz_axis": "at 47° to its shortest bond (to P)"}, "P": {"Vzz_1e21_V_per_m2": -8.62, "asymmetry": 0.85}, "Te": {"Vzz_1e21_V_per_m2": 13.8, "asymmetry": 0.53}}}, "ground_state": {"method": "r²SCAN", "program": "dft", "energy_above_hull_meV_per_atom": 74, "magnetic_order": "none"}, "notes_on_the_results": {"notes": ["By Löwdin's projections, Fe's d orbitals hold 7.10 electrons, and dxy + dx²−y² − (dxz + dyz)/2 − dz² is +0.11, with z along the axis of Vzz. These counts move charge from anions to cations, so they compare only between sites with like neighbours, and to about 0.03 electron. A positive imbalance makes Vzz more positive, but uneven p orbitals, which aren't counted, often outweigh it.", "Where the asymmetry is near 1, Vzz's sign and axis say little.", "The remaining notes are on the crystal's structure and ground state.", "Without spin–orbit coupling, a narrow gap in r²SCAN of a compound of Sb, Te, Hg or Tl can be too wide as well as too narrow."]}, "run_times": {"this_property": ["r²SCAN single point with electric field gradients (12 atoms, 192 k-points): 26 s on 4 vCPUs (AMD EPYC).", "r²SCAN single point (12 atoms, 192 k-points): 36 s on 4 vCPUs (AMD EPYC).", "Together these used 4.1 vCPU-minutes."]}}